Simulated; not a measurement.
{"formula": "LiScPtAl", "space_group": "F-43m", "property": "plasma frequency and Fermi velocity", "method": {"name": "r²SCAN", "program": "The DFT code and BoltzTraP2 26.3.1", "known_error": "In our tests on 28 metals, its plasma frequencies missed the measured ones by 13% in the median and were mostly too high, most of all in the magnets Fe and FeSn, at 1.7 and 2.6 times the measured."}, "notes": ["BoltzTraP2 interpolated the bands from 286 irreducible k-points. The sums over the Fermi surface are at 300 K, without spin–orbit coupling. The plasma frequency is Drude's, unscreened. All electrons are taken to have one mean free path λ, which isn't calculated. Correlations that make electrons heavier are left out."], "values": {"plasma_frequency_eV": 4.21, "rms_fermi_velocity_1e5_m_per_s": 3.87, "resistivity_times_mean_free_path_1e-16_ohm_m2": 11.2}, "structure": {"cell": {"a": 6.318}, "sites": [["Li", "4a", 0, 0, 0], ["Sc", "4c", 0.25, 0.25, 0.25], ["Pt", "4b", 0.5, 0.5, 0.5], ["Al", "4d", 0.75, 0.75, 0.75]], "relaxed_in": "r²SCAN", "starting_structure": "a calculated one from the Open Quantum Materials Database"}, "ground_state": {"method": "r²SCAN", "program": "dft", "energy_above_hull_meV_per_atom": 0, "magnetic_order": "none"}, "notes_on_the_results": {"notes": ["On their own k-mesh, these sums have 0.72 states per eV and atom at the Fermi level."]}, "run_times": {"this_property": ["r²SCAN single point with band energies, 5 runs (4 atoms, 9×9×9 k-mesh): from 6 s (bands at 56 k-points) to 14 s (bands at 320 k-points) on 4 vCPUs (Intel Xeon), summing to 49 s.", "BoltzTraP2, band interpolation and Boltzmann transport, 3 runs (4 atoms, 3 bands): from 5 s (56 irreducible k-points) to 7 s (286 irreducible k-points) on 4 vCPUs, summing to 17 s.", "Together these used 4.4 vCPU-minutes."]}}